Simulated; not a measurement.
{"series": "Wet etching of Si(GeH₃)₂(OH)–H, with 3 further water molecules", "what_changes": "the etchant", "about": "These values are gathered from the members' own records, and the series may have further members that aren't given here. A pair of members is compared in the methods that have both. The methods disagree on it if two put it in opposite orders, each by more than any stated margin, and it's otherwise too close to tell if one is within that margin. Signs are counted likewise. A percentage is null where the mean size is within the margin. Agreement between methods doesn't show that they're right.", "quantities": [{"quantity": "the free-energy barrier at 25 °C, in kJ/mol, as the largest rise from the separate reactants, their complex or an intermediate", "methods_and_checks": ["Each cluster is a free molecule, whose name gives the bond that breaks after a dash, or as atoms 1 and 2 of its SMILES, and one step's rate isn't a film's etch rate. The functionals' values are def2-TZVPD single points by PySCF 2.15.1, in SMD water unless another continuum is named, on B3LYP-D4's structures, which a learned potential proposed, and with B3LYP-D4's vibrations. Any CCSD(T) is Psi4 1.11's DLPNO, with MP2's correction to the basis limit and ωB97M-V's solvation. The separate reactants are the cluster alone, and the etchant with its waters, each at 1 mol/L but for water, which is pure. Every method's barrier is along the path whose top is the lowest found by ωB97M-V, though it may start from a minimum beside that path, and every method's highest free energy is on that same path, which needn't be the lowest by the other methods. These calculations missed their check against measurements. ωB97M-V's barriers are 13 kJ/mol (17%) off on average for molecules in water, and order 49 of 53 clearly different pairs rightly, but its differences are about as far off as the measured ones are large. Against films' etch rates it's 27 kJ/mol (30%) off for Si, Ge and their compounds, and 44 (54%) too low for metals' oxides. It orders only 24 of 35 clear pairs of films rightly, and wrongly makes nitride faster than silica in dilute HF, and Ge slower than Si in H₂O₂.", {"for": ["OH⁻"], "about": "Water's own path also runs in such a bath, so a barrier above water's doesn't mean that this etchant slows the step."}, {"for": ["H₂O₂, as an oxidant", "HO₂⁻, as an oxidant", "peracetic acid, as an oxidant"], "about": "In our oxidations by peroxides, ωB97M-V is on average 14 kJ/mol (about 12% of the barrier) above CCSD(T) at 100 highest saddles whose O–O is over 1.7 Å, by up to 49, but on average level with it at 292 shorter ones. So a barrier with a long O–O is probably too high, and its choice between two mechanisms with unlike O–O lengths is unreliable."}, {"for": ["H₂O₂, as an oxidant", "HO₂⁻, as an oxidant", "peracetic acid, as an oxidant"], "about": "The products' complex is the lowest oxidised form that was found, which may lie further steps beyond the last saddle."}], "members": [{"member": "water", "note": "Associative.", "ωB97M-V": 103.0, "PBE0-D3(BJ)": 92.1, "r²SCAN-D4": 81.9, "LC-ωPBE-D3(BJ)": 103.1, "ωB97M-V in C-PCM": 108.9}, {"member": "OH⁻", "note": "Associative.", "ωB97M-V": 57.9, "PBE0-D3(BJ)": 62.9, "r²SCAN-D4": 58.6, "LC-ωPBE-D3(BJ)": 62.5, "ωB97M-V in C-PCM": 52.5}, {"member": "HF", "note": "Associative.", "ωB97M-V": 69.7, "PBE0-D3(BJ)": 63.3, "r²SCAN-D4": 51.4, "LC-ωPBE-D3(BJ)": 72.2, "ωB97M-V in C-PCM": 74.6}, {"member": "F⁻", "note": "Associative. Its record lists a doubt.", "ωB97M-V": 88.0, "PBE0-D3(BJ)": 89.3, "LC-ωPBE-D3(BJ)": 99.2, "ωB97M-V in C-PCM": 82.3}, {"member": "HF₂⁻", "note": "Associative.", "ωB97M-V": 82.4, "PBE0-D3(BJ)": 70.9, "r²SCAN-D4": 53.6, "LC-ωPBE-D3(BJ)": 88.6, "ωB97M-V in C-PCM": 78.1}, {"member": "H₂O₂, as an oxidant", "note": "Oxidation in several steps.", "ωB97M-V": 118.0, "PBE0-D3(BJ)": 103.3, "r²SCAN-D4": 71.2, "LC-ωPBE-D3(BJ)": 138.2, "ωB97M-V in C-PCM": 116.3}, {"member": "HO₂⁻, as an oxidant", "note": "Oxidation in several steps.", "ωB97M-V": 70.0, "PBE0-D3(BJ)": 56.5, "r²SCAN-D4": 37.6, "LC-ωPBE-D3(BJ)": 95.7, "ωB97M-V in C-PCM": 70.0}, {"member": "peracetic acid, as an oxidant", "note": "Oxidation in several steps.", "ωB97M-V": 101.7, "PBE0-D3(BJ)": 84.4, "r²SCAN-D4": 57.5, "LC-ωPBE-D3(BJ)": 117.1, "ωB97M-V in C-PCM": 114.5}]}, {"quantity": "the path's highest free energy above the separate reactants at 25 °C, in kJ/mol", "methods_and_checks": ["Each cluster is a free molecule, whose name gives the bond that breaks after a dash, or as atoms 1 and 2 of its SMILES, and one step's rate isn't a film's etch rate. The functionals' values are def2-TZVPD single points by PySCF 2.15.1, in SMD water unless another continuum is named, on B3LYP-D4's structures, which a learned potential proposed, and with B3LYP-D4's vibrations. Any CCSD(T) is Psi4 1.11's DLPNO, with MP2's correction to the basis limit and ωB97M-V's solvation. The separate reactants are the cluster alone, and the etchant with its waters, each at 1 mol/L but for water, which is pure. Every method's barrier is along the path whose top is the lowest found by ωB97M-V, though it may start from a minimum beside that path, and every method's highest free energy is on that same path, which needn't be the lowest by the other methods. These calculations missed their check against measurements. ωB97M-V's barriers are 13 kJ/mol (17%) off on average for molecules in water, and order 49 of 53 clearly different pairs rightly, but its differences are about as far off as the measured ones are large. Against films' etch rates it's 27 kJ/mol (30%) off for Si, Ge and their compounds, and 44 (54%) too low for metals' oxides. It orders only 24 of 35 clear pairs of films rightly, and wrongly makes nitride faster than silica in dilute HF, and Ge slower than Si in H₂O₂.", {"for": ["OH⁻"], "about": "Water's own path also runs in such a bath, so a barrier above water's doesn't mean that this etchant slows the step."}, {"for": ["H₂O₂, as an oxidant", "HO₂⁻, as an oxidant", "peracetic acid, as an oxidant"], "about": "In our oxidations by peroxides, ωB97M-V is on average 14 kJ/mol (about 12% of the barrier) above CCSD(T) at 100 highest saddles whose O–O is over 1.7 Å, by up to 49, but on average level with it at 292 shorter ones. So a barrier with a long O–O is probably too high, and its choice between two mechanisms with unlike O–O lengths is unreliable."}, {"for": ["H₂O₂, as an oxidant", "HO₂⁻, as an oxidant", "peracetic acid, as an oxidant"], "about": "The products' complex is the lowest oxidised form that was found, which may lie further steps beyond the last saddle."}], "members": [{"member": "water", "ωB97M-V": 103.0, "PBE0-D3(BJ)": 92.1, "r²SCAN-D4": 81.9, "LC-ωPBE-D3(BJ)": 103.1, "ωB97M-V in C-PCM": 108.9}, {"member": "OH⁻", "ωB97M-V": 43.1, "PBE0-D3(BJ)": 46.4, "r²SCAN-D4": 39.7, "LC-ωPBE-D3(BJ)": 51.6, "ωB97M-V in C-PCM": 35.3}, {"member": "HF", "ωB97M-V": 69.7, "PBE0-D3(BJ)": 63.3, "r²SCAN-D4": 51.4, "LC-ωPBE-D3(BJ)": 72.2, "ωB97M-V in C-PCM": 74.6}, {"member": "F⁻", "ωB97M-V": 88.0, "PBE0-D3(BJ)": 89.3, "LC-ωPBE-D3(BJ)": 99.2, "ωB97M-V in C-PCM": 82.3}, {"member": "HF₂⁻", "ωB97M-V": 82.4, "PBE0-D3(BJ)": 70.9, "r²SCAN-D4": 53.6, "LC-ωPBE-D3(BJ)": 88.6, "ωB97M-V in C-PCM": 78.1}, {"member": "H₂O₂, as an oxidant", "ωB97M-V": 118.0, "PBE0-D3(BJ)": 103.3, "r²SCAN-D4": 71.2, "LC-ωPBE-D3(BJ)": 138.2, "ωB97M-V in C-PCM": 116.3}, {"member": "HO₂⁻, as an oxidant", "ωB97M-V": 69.0, "PBE0-D3(BJ)": 51.2, "r²SCAN-D4": 30.2, "LC-ωPBE-D3(BJ)": 95.7, "ωB97M-V in C-PCM": 61.3}, {"member": "peracetic acid, as an oxidant", "ωB97M-V": 101.7, "PBE0-D3(BJ)": 84.4, "r²SCAN-D4": 57.5, "LC-ωPBE-D3(BJ)": 117.1, "ωB97M-V in C-PCM": 114.5}]}, {"quantity": "the free energy of the whole reaction with the neutral reagent, between separate molecules with no explicit water at 25 °C, in kJ/mol", "methods_and_checks": ["Each cluster is a free molecule, whose name gives the bond that breaks after a dash, or as atoms 1 and 2 of its SMILES, and one step's rate isn't a film's etch rate. The functionals' values are def2-TZVPD single points by PySCF 2.15.1, in SMD water unless another continuum is named, on B3LYP-D4's structures, which a learned potential proposed, and with B3LYP-D4's vibrations. Any CCSD(T) is Psi4 1.11's DLPNO, with MP2's correction to the basis limit and ωB97M-V's solvation. The separate reactants are the cluster alone, and the etchant with its waters, each at 1 mol/L but for water, which is pure.", "Against eight measured equilibria, ωB97M-V's net reactions are 28 kJ/mol (109%) too favourable for the four in which HF replaces a borate's OH, and 6 (47%) off on average for the rest.", {"for": ["HF"], "about": "Against the NBS tables (Wagman et al., J. Phys. Chem. Ref. Data 11, Suppl. 2, 1982), ωB97M-V in SMD hydrates a lone HF 14 kJ/mol (43%) too weakly, and a water 4 kJ/mol (16%) too strongly, which by itself makes the side with HF too high."}], "members": [{"member": "water", "ωB97M-V": -76.1, "PBE0-D3(BJ)": -67.1, "r²SCAN-D4": -79.2, "LC-ωPBE-D3(BJ)": -71.8, "CCSD(T)": -73.7, "ωB97M-V in C-PCM": -83.6}, {"member": "HF", "ωB97M-V": -109.9, "PBE0-D3(BJ)": -98.8, "r²SCAN-D4": -114.3, "LC-ωPBE-D3(BJ)": -104.0, "CCSD(T)": -106.7, "ωB97M-V in C-PCM": -113.0}, {"member": "H₂O₂, as an oxidant", "ωB97M-V": -433.7, "PBE0-D3(BJ)": -425.4, "r²SCAN-D4": -428.4, "LC-ωPBE-D3(BJ)": -433.8, "CCSD(T)": -444.0, "ωB97M-V in C-PCM": -431.2}, {"member": "peracetic acid, as an oxidant", "ωB97M-V": -437.0, "PBE0-D3(BJ)": -426.4, "r²SCAN-D4": -422.3, "LC-ωPBE-D3(BJ)": -438.2, "CCSD(T)": -444.6, "ωB97M-V in C-PCM": -432.6}], "agreement": {"margin": 4.0, "all methods": {"on_each_member's_sign": {"agree": 4, "disagree": 0}, "on_each_pair's_order": {"agree": 5, "disagree": 1}}, "PBE0-D3(BJ) against ωB97M-V": {"on_each_member's_sign": {"agree": 4, "disagree": 0}, "on_each_pair's_order": {"agree": 5, "disagree": 0, "too_close_to_tell": 1}, "mean_difference": 9.75, "mean_absolute_difference_as_percent_of_the_mean_size": 3.7, "mean_absolute_difference_in_changes_between_members_as_percent_of_their_mean_size": 0.7}, "r²SCAN-D4 against ωB97M-V": {"on_each_member's_sign": {"agree": 4, "disagree": 0}, "on_each_pair's_order": {"agree": 5, "disagree": 0, "too_close_to_tell": 1}, "mean_difference": 3.12, "mean_absolute_difference_as_percent_of_the_mean_size": 2.6, "mean_absolute_difference_in_changes_between_members_as_percent_of_their_mean_size": 4.7}, "LC-ωPBE-D3(BJ) against ωB97M-V": {"on_each_member's_sign": {"agree": 4, "disagree": 0}, "on_each_pair's_order": {"agree": 5, "disagree": 0, "too_close_to_tell": 1}, "mean_difference": 2.22, "mean_absolute_difference_as_percent_of_the_mean_size": 1.1, "mean_absolute_difference_in_changes_between_members_as_percent_of_their_mean_size": 1.8}, "CCSD(T) against ωB97M-V": {"on_each_member's_sign": {"agree": 4, "disagree": 0}, "on_each_pair's_order": {"agree": 5, "disagree": 0, "too_close_to_tell": 1}, "mean_difference": -3.08, "mean_absolute_difference_as_percent_of_the_mean_size": 2.2, "mean_absolute_difference_in_changes_between_members_as_percent_of_their_mean_size": 3.6}, "ωB97M-V in C-PCM against ωB97M-V": {"on_each_member's_sign": {"agree": 4, "disagree": 0}, "on_each_pair's_order": {"agree": 5, "disagree": 0, "too_close_to_tell": 1}, "mean_difference": -0.925, "mean_absolute_difference_as_percent_of_the_mean_size": 1.7, "mean_absolute_difference_in_changes_between_members_as_percent_of_their_mean_size": 2.9}}}]}